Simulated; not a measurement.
{"formula": "NaAlSiO4", "space_group": "Pca2_1", "property": "point defect", "of": {"defect": "interstitial H"}, "method": {"name": "HSE06 supercell at one k-point, with the atoms held where r²SCAN left them after a search in PBEsol, and corrected for its size", "program": "VASP 6.6.1, with our DFT code for the band gap and the permittivities, and pydefect 0.10.1 for the correction", "known_error": "Hydrogen's levels were 0.09 eV from measured ones on average in eight semiconductors, though in wide gaps it came out deep where a shallow state is also seen."}, "notes": ["Charges from +1 to −1 were calculated, in a supercell of 112 atoms whose images lie 10.3 Å apart. There, at one mean-value k-point, away from Γ, VASP relaxed eleven defect structures with PBEsol, and then, with r²SCAN, the best at each charge that the defect held. A relaxation stops, often at its first step in the second functional, once it is predicted to gain under 4 meV more in the first or 8 meV in the second, and that gain is counted. One that runs out of steps may have up to 50 meV left. The size correction (after Kumagai and Oba) uses a static permittivity of 4.6 to 5.6 by axis.", "Only its likeliest places were calculated, so a lower one may have been missed. Only the nearest neighbours are listed, so longer bonds may be left out.", "The remaining notes are on the crystal's structure and ground state.", "The gap in r²SCAN is typically 20 to 30% too narrow, by our tests."], "caution": "Some of these results are doubtful; see the notes after them.", "values": {"host_band_gap_eV": 6.52, "stable_charges": [1, -1], "transition_levels": [{"charges": "+1/-1", "above_valence_band_eV": 4.7, "below_conduction_band_eV": 1.82}]}, "structure": {"cell": {"a": 10.259, "b": 5.16, "c": 13.999}, "sites": [["Na", "4a", 0.0243, 0.0487, 0], ["Na", "4a", 0.2123, 0.5582, 0.2476], ["Al", "4a", 0.0274, 0.9404, 0.7491], ["Al", "4a", 0.2203, 0.5472, -0.003], ["Si", "4a", 0.0312, 0.4412, 0.6224], ["Si", "4a", 0.2225, 0.0468, 0.3741], ["O", "4a", 0.0024, 0.856, 0.1515], ["O", "4a", -0.0075, 0.6241, 0.7124], ["O", "4a", 0.0575, 0.4882, 0.0296], ["O", "4a", 0.0708, 0.9875, 0.3482], ["O", "4a", 0.1837, 0.483, 0.5975], ["O", "4a", 0.1908, 0.9628, 0.7825], ["O", "4a", 0.2632, 0.8754, 0.4667], ["O", "4a", 0.2444, 0.3517, 0.3979]], "relaxed_in": "r²SCAN", "starting_structure": "a measured one from the Crystallography Open Database"}, "ground_state": {"method": "r²SCAN", "program": "our DFT code", "energy_above_hull_meV_per_atom": 0, "magnetic_order": "none"}, "notes_on_the_results": {"notes": ["VASP then ran HSE06 on three of the defect's structures and on the perfect cell, with the atoms held. Those are the states that were stable in r²SCAN or might become so, and the hybrid hasn't tested any other charge. The valence-band top is the perfect cell's highest level, moved by r²SCAN's step from its k-point to the true top, and the gap of 6.5 eV is HSE06's by our DFT code.", "As the Fermi level rises through the gap, the defect's charge goes from +1 to −1. (+1/−1) lies 4.70 eV above the valence-band top and 1.82 eV below the conduction-band bottom. It takes more than one electron at once (negative U), and there the charge 0 lies 0.38 eV higher.", "Counting from the valence-band top, the study from r²SCAN's energies, in the same gap, has (+1/−1) at 4.63 eV.", "At a charge of +1, it has 1 O at 1.00 Å. At a charge of −1, it has 1 Si at 1.77 Å, 1 Al at 1.91 Å and 1 Na at 2.12 Å.", "HSE06 often makes so wide a gap too narrow, by a few tenths of an eV or, in the widest, by over 2 eV, so levels may lie further from one edge or both than is given, and one just inside the true gap may be missed."]}, "run_times": {"this_property": ["Our DFT code, r²SCAN single point (56 atoms, 16 k-points): 35 s on 4 vCPUs (AMD EPYC).", "Our DFT code, HSE06 single point (56 atoms, 8 k-points): 2.1 min on 32 vCPUs (AMD EPYC).", "Our DFT code, r²SCAN single point with band energies (56 atoms, 32 k-points, bands at 4 k-points): 24 s on 16 vCPUs (AMD EPYC).", "Our DFT code, r²SCAN DFPT Γ-point phonons, permittivity and Born charges with their ground state (56 atoms, 16 k-points, further k-points of its own for the field's response): 3.6 min on 16 vCPUs (AMD EPYC).", "pydefect, finite-size charge corrections, 13 runs: 2 to 3 s each on 4 vCPUs, summing to 34 s.", "Its runs, timed or not, include those on the perfect crystal, and the semilocal search for the defect's structures."]}}